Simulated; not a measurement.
{"formula": "ZnNi2Te3", "space_group": "P2_1/m", "property": "relaxed structure and formation energy", "method": {"name": "r²SCAN+rVV10", "program": "dft", "known_error": "On layered crystals in our tests, it missed measured formation enthalpies by 0.08 eV per atom and volumes by 1.9% on average. Its competing phases and elements may have used any of our builds. Put on one zero, their energies agreed within 0.13 meV per atom in nine of ten, but about one magnetic run in fifty ended in another state."}, "notes": ["A learned potential took the relaxation's first steps, and DFT finished it. No distortion of lower symmetry was looked for, except any that an order of spins or orbitals brings, so the crystal may be unstable against one.", "The values with spin–orbit coupling rest on a further run, with no atom moved. All the others leave it out.", "The hull is built from a list of measured and predicted phases of these elements, in the same method. Most of those were relaxed by a learned potential and then loosely by DFT, which in a few left the potential's cell as it was.", "In our tests the cohesive energies of 22 transition metals missed by 0.4 eV per atom on average, and a compound carries its elements' errors in proportion.", "The states at the Fermi level are averaged over about 0.1 eV.", "A label such as Ni1 counts that element's sites, in the structure's order.", "Our list of phases has no other structure of this formula, so none was compared."], "values": {"formation_energy_eV_per_atom": -0.208, "energy_above_hull_meV_per_atom": 109, "cohesive_energy_eV_per_atom": 3.38, "band_gap_eV": 0.0, "states_at_fermi_level_per_eV_per_atom": 0.62, "unenhanced_sommerfeld_coefficient_mJ_per_K2_per_mol_of_atoms": 1.46, "density_g_per_cm3": 7.24, "volume_Å3_per_atom": 21.61, "magnetic_order": "none", "formation_energy_with_spin_orbit_eV_per_atom": -0.205, "band_gap_with_spin_orbit_eV": 0.0, "states_at_fermi_level_with_spin_orbit_per_eV_per_atom": 0.62, "dimensions_of_bonding": 2, "is_polar": false, "nearest_neighbours_Å": {"Zn–Ni": 2.49, "Ni–Te": 2.52}, "neighbours": {"Zn": "5 Ni (2 at 2.49, 2 at 2.54 and 1 at 2.67 Å) and 4 Te (2 at 2.70, 1 at 2.90 and 1 at 2.97 Å) [2 more Te at 3.30 Å]", "Ni1": "4 Te (1 at 2.52, 1 at 2.55 and 2 at 2.60 Å), 3 Zn (2 at 2.54 and 1 at 2.67 Å) and 3 Ni (2 at 2.64 and 1 at 2.79 Å) [NiTe₄ tetrahedron, angles 98 to 118°]", "Ni2": "2 Zn at 2.49 Å, 5 Te at 2.55 to 2.66 Å and 1 Ni at 2.79 Å [distorted NiTe₅ trigonal bipyramid]", "Te1": "4 Ni (1 at 2.52, 2 at 2.60 and 1 at 2.61 Å) and 1 Zn at 2.97 Å", "Te2": "2 Ni at 2.55 and 2.66 Å and 2 Zn at 2.70 Å", "Te3": "3 Ni (2 at 2.55 and 1 at 2.57 Å) and 1 Zn at 2.90 Å"}, "lowest_mixture_of_other_formulas": [{"formula": "NiTe", "space_group": "R3m", "share_of_atoms": 0.667, "formation_energy_eV_per_atom": -0.208, "structure_is_by_analogy": true}, {"formula": "ZnTe", "space_group": "F-43m", "share_of_atoms": 0.333, "formation_energy_eV_per_atom": -0.534, "structure_is_from": "the Materials Project"}], "energy_above_that_mixture_meV_per_atom": 109}, "structure": {"cell": {"a": 7.256, "b": 4.087, "c": 9.346, "beta": 110.65}, "sites": [["Zn", "2e", 0.1293, 0.25, 0.2278], ["Ni", "2e", 0.885, 0.25, 0.9365], ["Ni", "2e", 0.9789, 0.25, 0.6711], ["Te", "2e", 0.2371, 0.25, 0.9492], ["Te", "2e", 0.6133, 0.25, 0.6745], ["Te", "2e", 0.8412, 0.25, 0.3777]], "relaxed_in": "r²SCAN+rVV10", "before_relaxation": {"source": "a calculated one from the Alexandria database", "space_group": "P2_1/m", "cell": {"a": 7.477, "b": 4.131, "c": 9.464, "beta": 110.83}, "sites": [["Zn", "2e", 0.1298, 0.25, 0.2294], ["Ni", "2e", 0.8868, 0.25, 0.9356], ["Ni", "2e", 0.9765, 0.25, 0.6694], ["Te", "2e", 0.2308, 0.25, 0.9474], ["Te", "2e", 0.6173, 0.25, 0.6727], ["Te", "2e", 0.8436, 0.25, 0.3761]]}}, "notes_on_the_results": {"notes": ["Through its 4 Te, Zn shares edges with 4 Ni, and corners with 2 Zn (Zn–Te–Zn 98°) and 3 Ni. Through its 4 Te, Ni1 shares edges with 2 Zn and 3 Ni, and corners with 1 Zn and 4 Ni (Ni–Te–Ni 100 to 104°). Through its 5 Te, Ni2 shares edges with 2 Zn and 3 Ni, and corners with 2 Zn and 4 Ni (Ni–Te–Ni 100 to 106°).", "The strongest bonds, judged by their lengths, form layers, and the shortest contact between those is Te–Te at 3.71 Å.", "The formation energy is relative to hcp Zn, ferromagnetic fcc Ni and trigonal Te.", "No lower state came from starting with parallel or opposed spins."]}, "run_times": {"relaxation_and_ground_state": ["The learned potential PET-OMat, first guess at the structure, which DFT may not use (12 atoms): 12 s on 4 vCPUs (AMD EPYC).", "r²SCAN+rVV10 single point, 3 runs (12 atoms): from 19 s (120 k-points, light settings) to 22 s (36 k-points, spin-polarised) on 4 vCPUs (Intel Xeon), summing to 60 s.", "r²SCAN+rVV10 single point, 15 runs (light settings): from 8 s (12 atoms, 150 k-points) to 64 s (24 atoms, 60 k-points, spin-polarised) on 16 vCPUs (Intel Xeon), summing to 7.4 min.", "r²SCAN+rVV10 relaxation, 2 runs (12 atoms): 30 s (144 k-points, 7 steps) and 36 s (360 k-points, 4 steps) on 16 vCPUs (Intel Xeon).", "r²SCAN+rVV10 single point with band energies (12 atoms, 168 k-points, bands at 252 k-points): 30 s on 16 vCPUs (Intel Xeon).", "r²SCAN+rVV10 single point with density of states (12 atoms, 72 k-points, 576-point k-mesh for the density of states): 17 s on 16 vCPUs (Intel Xeon).", "r²SCAN+rVV10+SOC single point with density of states (12 atoms, 72 k-points, 576-point k-mesh for the density of states): 52 s on 16 vCPUs (Intel Xeon).", "Together these used 2.8 vCPU-hours."]}}